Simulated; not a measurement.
{"formula": "GeSi", "space_group": "F-43m", "property": "electronic permittivity and Born charges", "method": {"name": "HSE06 perturbation theory, with the ions held, on the structure from r²SCAN", "program": "dft", "known_error": "In our tests of HSE06 on 19 crystals without moments, the electronic permittivity was typically 2% from the measured one, and at worst 35% too low."}, "notes": ["The indices and the reflectance, at normal incidence, hold well below the gap and above the vibrations, and the polarisability is by Clausius and Mossotti's relation.", "The structure's stability wasn't tested in HSE06."], "caution": "Some of these results are doubtful; see the notes after them.", "values": {"electronic_permittivity": 12.3, "refractive_index": 3.51, "principal_refractive_indices": [3.511, 3.511, 3.511], "birefringence": 0.0, "reflectance_below_the_gap": 0.31, "electronic_polarisability_Å3_per_formula_unit": 8.05, "electronic_permittivity_tensor": [[12.3, 0, 0], [0, 12.3, 0], [0, 0, 12.3]], "born_charges_e": [{"site": "Ge", "mean": -0.08}, {"site": "Si", "mean": 0.08}]}, "structure": {"cell": {"a": 5.545}, "sites": [["Ge", "4a", 0, 0, 0], ["Si", "4c", 0.25, 0.25, 0.25]], "relaxed_in": "r²SCAN", "starting_structure": "a calculated one from the Materials Project"}, "ground_state": {"method": "r²SCAN", "program": "dft", "energy_above_hull_meV_per_atom": 13, "magnetic_order": "none"}, "notes_on_the_results": {"notes": ["Where the gap without exact exchange is narrow or closed, as it is here, HSE06's electronic permittivity can be far off.", "The remaining notes are on the crystal's structure and ground state.", "At its size, the gap in r²SCAN is typically 20 to 40% too narrow, by our tests, and can be under half the real one."]}, "run_times": {"this_property": ["HSE06 single point (2 atoms, 5×5×5 k-mesh): 6 s on 16 vCPUs (AMD EPYC).", "HSE06 DFPT permittivity and Born charges with their ground state (2 atoms, 5×5×5 k-mesh, 8×8×8 k-mesh for the field's response in a reduced basis, 10×10×10 k-mesh for the sum of the electric susceptibility, 3×3×3 k-mesh for the exact exchange in that response): 52 s on 16 vCPUs (AMD EPYC).", "Together these used 15 vCPU-minutes."]}}